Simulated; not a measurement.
{"formula": "CrSb3(PO4)6", "space_group": "R3", "property": "lattice thermal conductivity", "of": {"temperature_K": 300}, "method": {"name": "the phonons' Boltzmann equation with three-phonon, four-phonon and isotope scattering but none by spins, and wave-like tunnelling between branches, on forces from r²SCAN+U", "program": "The DFT code, phono3py 4.13 and FourPhonon 1.3, with our own scripts for the force constants", "known_error": "In our test of r²SCAN near 300 K on 44 crystals that are bonded in three dimensions, it lay typically 13% above single crystals' measured values and 50% above polycrystals', and one in ten was off by a factor of 2. None of those was a metal or a magnet, or held hydrogen."}, "notes": ["The crystal is taken as perfectly ordered, and any mixing of its elements on one kind of site, as in a solid solution, would usually lower the conductivity, and greatly if their masses differ widely.", "The conductivity is a mean over directions, for the perfect lattice as it is at 0 K, whether or not that survives to this temperature.", "The force constants were fitted to the forces in 92 randomly displaced supercells, with Born charges found by perturbation theory with PBEsol+U, on the crystal as relaxed in that, with a U of 2.8 eV on Cr.", "The forces are those of the ferromagnetic state that was calculated, at 0 K. Heat that the spins carry is left out, and so is their scattering of phonons. That scattering would lower the lattice's part, above all where the spins are disordered. In our test at 300 K, MnF₂, MnO and MnTe, and NiO and Fe₂O₃ with a U, came out at 0.7 to 1.4 times their measured conductivities, but Cr₂O₃ at 3.4 times.", "The strongest bonds set the cubic forces' share, which says little of a loosely held atom.", "The carriers' medians are weighted by the heat that each mode carries, and that of the free path needn't be the product of the other two. These medians follow whichever modes still carry the heat, so more scattering can raise them.", "Branches are counted from the lowest at each wavevector.", "The phonons' mesh has 225 wavevectors, and a listed mode's share of the heat is that of all its equivalent wavevectors together. The modes nearest Γ also stand for the longer waves that the mesh misses, so their shares, and those of the lowest frequencies, depend on the mesh. The four-phonon rates are sampled at random, so the lifetime and share of a mode that is scattered mostly that way can be far off.", "Tunnelling between branches is in the conductivity, and is left out of the shares of the heat and of the medians.", "An element's sites are numbered in the order in which the structure lists them.", "The heat capacity and the diffusivity too are the vibrations' alone.", "Wavevectors q are in the reciprocal axes of the conventional cell.", "The values leave out spin–orbit coupling.", "The remaining notes are on the crystal's structure and ground state.", "In our tests on oxides, the gap in r²SCAN with a U missed measured ones by 0.5 eV on average, and was about as often too wide as too narrow.", "r²SCAN+U can choose the wrong magnetic order, or give one to a crystal that really has none."], "caution": "The crystal's structure or ground state is in some doubt; see the notes after the results.", "values": {"conductivity_W_per_m_K": 1.9, "conductivity_by_axis_W_per_m_K": {"a": 1.9, "b": 1.9, "c": 2.0}, "isotopically_pure_conductivity_W_per_m_K": 1.9, "conductivity_in_100_nm_grains_W_per_m_K": 1.6, "conductivity_by_axis_within_one_100_nm_grain_W_per_m_K": {"a": 1.6, "b": 1.6, "c": 1.7}, "frequency_below_which_heat_is_carried_in_100_nm_grains_cm-1": {"50%": 65, "90%": 265}, "percent_of_heat_by_the_lowest_three_branches_in_100_nm_grains": 54, "lattice_thermal_diffusivity_mm2_per_s": 0.95, "isochoric_heat_capacity_MJ_per_m3_K": 2.02, "heat_carriers": {"median_free_path_nm": 14, "median_speed_km_per_s": 3.0, "median_lifetime_ps": 3.6, "percent_of_heat_capacity_that_carries_half_the_heat": 0.53}, "frequency_below_which_heat_is_carried_cm-1": {"50%": 55, "90%": 227}, "percent_of_heat_by_frequency_cm-1": {"0 to 50": 43, "50 to 100": 26, "100 to 150": 12, "150 to 200": 6, "200 to 250": 4, "250 to 300": 3, "300 to 350": 2, "over 350": 3}, "percent_of_heat_by_branch": {"1": 19, "2": 27, "3": 16, "4": 3, "5": 3, "6": 2, "7 to 102": 30}, "modes_that_carry_the_most_heat": [{"branch": 2, "at": "q = (1/5, 0, 0)", "equivalent_wavevectors": 6, "frequency_cm-1": 37, "speed_km_per_s": 4.0, "lifetime_ps": 13, "percent_of_heat": 7.8}, {"branch": 2, "at": "q = (0, 1/5, 1/3)", "equivalent_wavevectors": 6, "frequency_cm-1": 38, "speed_km_per_s": 3.2, "lifetime_ps": 17, "percent_of_heat": 5.7}, {"branch": 3, "at": "q = (0, 0, 1/3)", "equivalent_wavevectors": 2, "frequency_cm-1": 28, "speed_km_per_s": 5.3, "lifetime_ps": 32, "percent_of_heat": 5.5}, {"branch": 1, "at": "q = (0, 1/5, 1/3)", "equivalent_wavevectors": 6, "frequency_cm-1": 32, "speed_km_per_s": 3.1, "lifetime_ps": 13, "percent_of_heat": 4.0}, {"branch": 2, "at": "q = (1/5, 0, 1/3)", "equivalent_wavevectors": 6, "frequency_cm-1": 44, "speed_km_per_s": 4.0, "lifetime_ps": 8.1, "percent_of_heat": 4.0}, {"branch": 3, "at": "q = (1/5, 0, 0)", "equivalent_wavevectors": 6, "frequency_cm-1": 54, "speed_km_per_s": 5.4, "lifetime_ps": 3.1, "percent_of_heat": 3.5}, {"branch": 1, "at": "q = (1/5, 0, 0)", "equivalent_wavevectors": 6, "frequency_cm-1": 34, "speed_km_per_s": 3.5, "lifetime_ps": 7.2, "percent_of_heat": 3.3}, {"branch": 3, "at": "q = (1/5, 0, 1/3)", "equivalent_wavevectors": 6, "frequency_cm-1": 59, "speed_km_per_s": 4.3, "lifetime_ps": 4.8, "percent_of_heat": 2.7}], "heat_capacity_weighted_anharmonic_linewidth_percent_of_frequency": 2.2, "cubic_forces_at_classical_thermal_displacements_percent_of_harmonic": 13, "four_phonon_percent_of_heat_carrying_phonons_scattering": 26, "tunnelling_percent_of_conductivity": 28}, "structure": {"cell": {"a": 8.295, "c": 22.231}, "sites": [["Cr", "3a", 0, 0, -0.0003], ["Sb", "3a", 0, 0, 0.2088], ["Sb", "3a", 0, 0, 0.4943], ["Sb", "3a", 0, 0, 0.7029], ["P", "9b", 0.0016, 0.7127, 0.6028], ["P", "9b", 0.0033, 0.2853, 0.0994], ["O", "9b", -0.0011, 0.8029, 0.5422], ["O", "9b", 0.0322, 0.2019, 0.4416], ["O", "9b", 0.0819, 0.22, 0.7537], ["O", "9b", 0.0819, 0.2197, 0.0511], ["O", "9b", 0.1434, 0.4611, 0.8275], ["O", "9b", 0.1638, 0.6938, 0.9297], ["O", "9b", 0.1938, 0.7527, 0.6166], ["O", "9b", 0.1978, 0.7527, 0.3187]], "relaxed_in": "r²SCAN+U (U = 1 eV on Cr)", "starting_structure": "a calculated one from the Alexandria database"}, "ground_state": {"method": "r²SCAN+U", "program": "dft", "energy_above_hull_meV_per_atom": 0, "magnetic_order": "ferromagnetic", "kind_of_order_is_decided_in_this_method": false}, "notes_on_the_results": {"notes": ["The conductivity would be 41% higher without four-phonon scattering, and unchanged in the relaxation-time approximation.", "Our own correction for the longest sound waves, which phono3py's mesh samples poorly, gives 10% of the conductivity.", "The grains' walls are taken to scatter every phonon. The conductivity in grains includes 0.54 W/(m K) of tunnelling, which was calculated again with the walls' scattering added to the modes' widths. The values by axis within one grain include tunnelling.", "Tunnelling isn't calculated again for the mean values without four-phonon scattering and with one isotope of each element, but is held at 0.54 W/(m K).", "By the fitted force constants, the lowest optical mode at Γ is 78 cm⁻¹, with 86% of its kinetic energy on O (21% on O8 and 16% on O4); and the lowest mode of the waves that double the cell, at q = (1/2, 0, 1/2), is 56 cm⁻¹, with 63% of its kinetic energy on O (14% on O1 and 11% on O5), 20% on Sb (12% on Sb3) and 11% on P. A mode can be low because its atoms are heavy, so these shares needn't show which atom is held most loosely.", "A separate calculation of its harmonic spectrum, by frozen waves, found no imaginary mode at its own wavevectors.", "The remaining notes are on the crystal's structure and ground state.", "The magnetic order is undecided, since the lowest states are too close to rank with confidence. The spins lie 8.3 Å or more apart and hardly couple, so they would be paramagnetic at all but the lowest temperatures."]}, "run_times": {"this_property": ["Drawing of randomly displaced supercells: 7 s on 4 vCPUs (Intel Xeon).", "r²SCAN+U single point, 96 runs (spin-polarised): from 9 s (102 atoms, 2 k-points) to 2.5 min (170 atoms, 4 k-points) on 16 vCPUs, summing to 60 min.", "PBEsol+U single point (34 atoms, 25 k-points, spin-polarised): 19 s on 4 vCPUs (AMD EPYC).", "PBEsol+U single point (34 atoms, 98 k-points, spin-polarised): 19 s on 16 vCPUs (AMD EPYC).", "PBEsol+U relaxation (34 atoms, 25 k-points, spin-polarised, 8 steps): 15 s on 16 vCPUs (AMD EPYC).", "PBEsol+U single point with band energies, 2 runs (34 atoms, 98 k-points, spin-polarised): 23 s (bands at 18 k-points) and 26 s (bands at 45 k-points) on 16 vCPUs (AMD EPYC).", "PBEsol+U DFPT permittivity and Born charges with their ground state (34 atoms, 50 k-points, further k-points of its own for the field's response, spin-polarised): 58 s on 16 vCPUs (AMD EPYC).", "phono3py and FourPhonon, phonon Boltzmann transport with three-phonon scattering and randomly sampled four-phonon processes, after a fit of force constants to given forces (34 atoms, 225 three-phonon q-points): 21 min on 16 vCPUs (AMD EPYC).", "Together these used 22 vCPU-hours."]}}